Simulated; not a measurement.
{"formula": "LiTi2(PO4)3", "space_group": "R-3c", "property": "effective masses", "method": {"name": "r²SCAN without spin–orbit coupling or phonons, as the bare bands' conductivity masses, averaged over each edge's carriers at 300 K", "program": "The DFT code and BoltzTraP2 26.3.1"}, "notes": ["A carrier's mass is the harmonic mean over directions.", "The distance to the next band is the least at one k-point, among the states within 0.1 eV of the edge.", "The remaining notes are on the crystal's structure and ground state.", "The gap in r²SCAN is typically 20 to 30% too narrow, by our tests."], "caution": "Some of these results are doubtful; see the notes after them.", "structure": {"cell": {"a": 8.546, "c": 20.785}, "sites": [["Li", "6b", 0, 0, 0], ["Ti", "12c", 0, 0, 0.1409], ["P", "18e", 0.2909, 0, 0.25], ["O", "36f", 0.0009, 0.1878, 0.1899], ["O", "36f", 0.0233, 0.1879, 0.9203]], "relaxed_in": "r²SCAN", "starting_structure": "a measured one from the Crystallography Open Database"}, "values": {"electron_mass_mₑ": 14, "electron_masses_by_direction_mₑ": {"in the ab plane": 16, "along c": 11}, "electron_density_of_states_mass_mₑ": 15, "effective_density_of_conduction_states_at_300_K_per_cm3": 1.5e+21, "conduction_bottom_at": "Γ", "distance_to_the_next_conduction_band_eV": 0.0, "hole_mass_mₑ": 2.0, "hole_masses_by_direction_mₑ": {"in the ab plane": 1.5, "along c": 7.1}, "hole_density_of_states_mass_mₑ": 2.4, "effective_density_of_valence_states_at_300_K_per_cm3": 9.3e+19, "valence_top_at": "Γ", "distance_to_the_next_valence_band_eV": 0.02}, "ground_state": {"method": "r²SCAN", "program": "dft", "energy_above_hull_meV_per_atom": 0, "magnetic_order": "none"}, "notes_on_the_results": {"on_the_method": {"known_error": "We have no test on bands as narrow as its electrons', whose masses depend strongly on the functional, and whose real carriers often hop as small polarons, while in our tests the holes' masses of nine semiconductors were 13% off HSE06's."}}, "run_times": {"this_property": ["r²SCAN single point with band energies, 5 runs (36 atoms, 3×3×3 k-mesh): from 13 s (bands at 19 k-points) to 50 s (bands at 320 k-points) on 16 vCPUs (AMD EPYC), summing to 2.7 min.", "r²SCAN single point with band energies, 2 runs (36 atoms, 3×3×3 k-mesh): 16 s (bands at 1 k-point) and 19 s (bands at 3 k-points) on 4 vCPUs (AMD EPYC).", "BoltzTraP2, band interpolation and Boltzmann transport (36 atoms, 14 bands, 247 irreducible k-points): 8 s on 4 vCPUs (AMD EPYC).", "Together these used 46 vCPU-minutes."]}}